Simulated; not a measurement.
{"material": "Sb on β-Ga₂O₃(100)", "family": "contacts to zinc oxide and gallium oxide", "design": {"semiconductor": "beta-Ga2O3", "face": "(100)", "contact": "Sb"}, "name": "Sb on β-Ga₂O₃(100)", "semiconductor": "beta-Ga2O3", "semiconductor_face": "(100)", "contact": "Sb", "contact_structure": "arsenic type", "contact_space_group": "R-3m", "spin": "none, so any magnetic order is left out", "terminating_element": null, "segregated_element": null, "method": "Periodic cells of alternating semiconductor and contact, each with two interfaces and its own orientation of the contact, which takes the strain. The learned potential PET-MAD chose each cell's endings and arrangement. The DFT code then relaxed all but the semiconductor's middle in r²SCAN (PAW, 480 eV). A barrier joins r²SCAN's Fermi level to the bulk's HSE06 band edges through the electrostatic potential in that middle. It and the interface energy are means of the cell's two interfaces. The interface energy is against the bulk semiconductor and the strained contact, whose strain energy is the learned potential's, at the chemical potentials given, and against the pure element for any added atoms. A relaxation has settled once its forces are under 0.12 eV/Å and the next step promises under 0.03 eV, or once they are under 0.35 eV/Å and two steps have gained under 0.03 eV.", "check_against_measurements": {"summary": "This method failed its comparison with measurements on such contacts. Against published electron barriers of 28 contacts on ZnO and β-Ga₂O₃, it was 0.57 eV off (root mean square), and 0.28 eV too low on average. The difference between two contacts was 0.75 eV off, which is worse than the 0.25 eV of predicting none, as it makes barriers vary with the metal far more than measured ones do. Compounds and interface energies are unchecked. That comparison came before the search was made to favour stoichiometric faces, and a rerun of most of its cases was still worse than predicting none. The calculated gaps of ZnO and β-Ga₂O₃ are only 2.50 and 4.19 eV, against a measured 3.35 (as quoted in Allen's thesis, University of Canterbury, 2008) and 4.88 (as quoted by Mock et al., Physical Review B 96, 245205, 2017), so hole barriers are probably too low. So these values are this method's, and aren't known to be a real contact's.", "properties": {}}, "notes": ["every interface is clean and at 0 K; the search lets the outer 3 to 4 Å of each crystal mix, which for a reactive metal can take up most or all of the contact, as that may be only 11 Å thick", "the search is short and can miss the lowest arrangement, and the barriers have no image lowering or band bending", "the k-mesh is shifted to leave out the zone's centre, so states at a band's very edge aren't sampled; a negative barrier means that the Fermi level lies in the band, and its size is rough"], "caution": "Some of these results are doubtful; see the notes after them.", "electron_barrier_eV": 0.67, "hole_barrier_eV": 3.51, "hse06_band_gap_eV": 4.19, "interface_energy_J_per_m2": 0.74, "values_are": "means over the cells", "cells_without_a_result": 0, "barrier_standard_error_eV": 0.19, "barrier_standard_error_is": "from the 0.27 eV by which such a contact's cells usually scatter", "chemical_potentials_against_the_elements_eV": {"Ga": -2.61, "O": -1.74, "Sb": 0.0}, "cells": [{"contact_face": "(10-11)", "contact_strains_percent": [4.1, -3.9], "area_angstrom2": 70.6, "formula": "Ga61O96Sb35", "electron_barrier_eV": 0.8, "hole_barrier_eV": 3.39, "interface_energy_J_per_m2": 0.71, "k_mesh": [4, 4, 1], "largest_force_eV_per_angstrom": 0.097, "relaxation_settled": true, "thickest_mixed_layer_angstrom": 0.0, "contact_atoms": 35, "contact_atoms_over_3.6_angstrom_from_the_semiconductors": 30, "structure_from_the_learned_potential": {"lattice_angstrom": [[6.077, 5.808, 0.0], [-6.077, 5.808, 0.0], [1.331, 4.229, 41.448]], "species": ["Sb", "Sb", "Sb", "Sb", "Sb", "Sb", "Sb", "Sb", "Sb", "O", "O", "O", "O", "O", "O", "O", "O", "Ga", "Ga", "Ga", "Ga", "Ga", "Ga", "O", "O", "O", "O", "O", "O", "O", "O", "Ga", "Ga", "Ga", "Ga", "Ga", "Ga", "Ga", "Ga", "O", "O", "O", "O", "O", "O", "O", "O", "O", "O", "O", "O", "O", "O", "O", "O", "Ga", "Ga", "Ga", "Ga", "Ga", "Ga", "Ga", "Ga", "O", "O", "O", "O", "O", "O", "O", "O", "Ga", "Ga", "Ga", "Ga", "Ga", "Ga", "Ga", "Ga", "O", "O", "O", "O", "O", "O", "O", "O", "O", "O", "O", "O", "O", "O", "O", "O", "Ga", "Ga", "Ga", "Ga", "Ga", "Ga", "Ga", "Ga", "O", "O", "O", "O", "O", "O", "O", "O", "Ga", "Ga", "Ga", "Ga", "Ga", "Ga", "Ga", "Ga", "O", "O", "O", "O", "O", "O", "O", "O", "O", "O", "O", "O", "O", "O", "O", "O", "Ga", "Ga", "Ga", "Ga", "Ga", "Ga", "Ga", "Ga", "O", "O", "O", "O", "O", "O", "O", "O", "Ga", "Ga", "Ga", "Ga", "Ga", "Ga", "Ga", "O", "O", "O", "O", "O", "O", "O", "O", "Sb", "Sb", "Sb", "Sb", "Sb", "Sb", "Sb", "Sb", "Sb", "Sb", "Sb", "Sb", "Sb", "Sb", "Sb", "Sb", "Sb", "Sb", "Sb", "Sb", "Sb", "Sb", "Sb", "Sb", "Sb", "Sb"], "cartesian_positions_angstrom": [[-2.554, 4.484, -15.858], [1.545, 3.426, -15.796], [4.428, 6.283, -15.65], [0.007, 7.75, -15.667], [4.07, 3.693, -14.259], [2.578, 8.111, -14.247], [-0.251, 5.165, -14.266], [0.001, 2.932, -11.377], [-0.004, 8.745, -11.318], [-1.633, 1.599, -10.983], [1.634, 1.61, -10.98], [1.639, 4.249, -10.952], [-1.643, 7.41, -10.975], [1.633, 7.403, -10.966], [-1.633, 4.241, -10.941], [-4.436, 4.252, -10.934], [4.444, 4.252, -10.897], [-3.039, 2.918, -10.648], [3.034, 2.923, -10.634], [1.546, 5.829, -9.991], [-1.547, 5.834, -10.004], [-4.526, 5.847, -10.0], [4.533, 5.852, -9.978], [-0.003, 5.854, -9.018], [0.001, 8.703, -9.025], [0.009, 0.057, -9.011], [-3.035, 5.868, -8.938], [3.035, 5.87, -8.929], [0.0, 2.902, -9.027], [-3.035, 2.899, -8.793], [3.034, 2.899, -8.784], [1.465, 8.73, -7.862], [-1.461, 8.731, -7.862], [-1.456, 2.924, -7.865], [1.453, 2.922, -7.859], [-0.002, 5.756, -7.038], [0.002, 11.565, -7.036], [-3.038, 5.718, -7.026], [3.037, 5.718, -7.021], [-4.58, 4.528, -6.977], [4.584, 4.53, -6.979], [-1.496, 4.528, -6.975], [1.494, 4.53, -6.975], [1.492, 7.149, -6.879], [-1.492, 7.15, -6.879], [4.584, 7.15, -6.879], [-4.582, 7.148, -6.876], [-3.037, 5.959, -5.062], [-0.0, 0.156, -5.039], [0.001, 5.964, -5.039], [3.039, 5.959, -5.061], [-3.038, 8.578, -4.931], [0.0, 2.77, -4.931], [0.0, 8.578, -4.931], [3.038, 8.578, -4.931], [-1.519, 7.369, -4.864], [1.519, 1.561, -4.864], [1.519, 7.369, -4.864], [-1.519, 1.561, -4.864], [-3.038, 4.38, -4.054], [0.0, 10.188, -4.054], [0.0, 4.38, -4.054], [3.038, 4.38, -4.054], [-1.519, 4.423, -3.02], [-4.557, 4.423, -3.02], [1.519, 4.423, -3.02], [4.557, 4.423, -3.02], [-1.519, 7.234, -2.931], [-4.557, 7.234, -2.931], [1.519, 7.234, -2.931], [4.557, 7.234, -2.931], [0.0, 7.276, -1.897], [-3.038, 7.276, -1.897], [3.038, 7.276, -1.897], [0.0, 1.469, -1.897], [-1.519, 4.288, -1.087], [1.519, 10.096, -1.087], [1.519, 4.288, -1.087], [-1.519, 10.096, -1.087], [0.0, 3.079, -1.02], [-3.038, 3.079, -1.02], [3.038, 3.079, -1.02], [0.0, 8.886, -1.02], [0.0, 5.69, -0.913], [-3.038, 5.69, -0.913], [3.038, 5.69, -0.913], [0.0, 11.498, -0.913], [-1.519, 4.504, 0.913], [-4.557, 4.504, 0.913], [1.519, 4.504, 0.913], [4.557, 4.504, 0.913], [-1.519, 7.116, 1.02], [-4.557, 7.116, 1.02], [1.519, 7.116, 1.02], [4.557, 7.116, 1.02], [0.0, 5.907, 1.087], [-3.038, 5.907, 1.087], [3.038, 5.907, 1.087], [0.0, 0.099, 1.087], [-1.519, 2.918, 1.897], [1.519, 8.726, 1.897], [1.519, 2.918, 1.897], [-1.519, 8.726, 1.897], [0.0, 2.961, 2.931], [-3.038, 2.961, 2.931], [3.038, 2.961, 2.931], [0.0, 8.769, 2.931], [0.0, 5.772, 3.02], [-3.038, 5.772, 3.02], [3.038, 5.772, 3.02], [0.0, 11.58, 3.02], [1.519, 5.814, 4.054], [-1.519, 5.814, 4.054], [4.557, 5.814, 4.054], [-4.557, 5.814, 4.054], [0.0, 2.826, 4.864], [3.038, 8.634, 4.864], [-3.038, 8.634, 4.864], [0.0, 8.634, 4.864], [1.519, 1.616, 4.931], [-1.519, 1.616, 4.931], [-1.519, 7.424, 4.931], [1.519, 7.424, 4.931], [1.517, 4.232, 5.059], [-1.519, 4.223, 5.044], [-1.519, 10.043, 5.051], [1.521, 10.04, 5.059], [-0.006, 8.868, 6.86], [3.044, 3.06, 6.86], [-3.011, 3.024, 6.898], [-0.025, 3.023, 6.9], [-3.033, 5.627, 6.94], [-0.007, 5.626, 6.938], [3.06, 5.67, 7.003], [-0.024, 11.478, 7.009], [-4.568, 4.455, 7.039], [1.527, 4.454, 7.041], [-1.52, 4.412, 7.048], [4.555, 4.454, 7.055], [-0.004, 7.252, 7.752], [-3.035, 7.253, 7.756], [3.095, 7.267, 7.906], [-0.049, 1.459, 7.912], [1.496, 7.281, 8.802], [-1.518, 7.287, 8.795], [-4.53, 7.288, 8.812], [1.519, 10.129, 8.966], [1.52, 4.322, 8.97], [-1.517, 4.315, 9.023], [-1.524, 10.153, 9.035], [4.559, 7.282, 9.08], [0.022, 10.132, 10.034], [0.022, 4.369, 10.032], [-3.059, 4.378, 10.029], [3.013, 4.319, 10.045], [1.445, 7.266, 10.67], [-4.477, 7.258, 10.687], [-1.529, 7.266, 10.698], [-0.027, 5.991, 10.947], [-3.006, 5.992, 10.946], [-5.894, 5.923, 10.965], [-0.03, 8.521, 10.971], [2.853, 5.922, 10.977], [-3.011, 8.52, 10.987], [2.868, 8.592, 10.975], [0.173, 2.784, 10.996], [4.557, 7.256, 11.312], [-0.985, 6.792, 13.75], [0.542, 4.409, 14.244], [1.547, 8.062, 14.277], [1.169, 0.89, 14.661], [4.024, 4.197, 14.637], [-2.503, 7.523, 16.093], [-0.614, 2.578, 16.192], [0.436, 10.109, 16.118], [2.12, 5.872, 16.138], [4.724, 5.955, 18.509], [-2.943, 4.651, 18.293], [1.338, 3.268, 18.217], [0.27, 7.454, 18.432], [2.767, 7.981, 19.821], [-4.852, 6.543, 19.729], [-0.475, 5.035, 19.794], [-1.588, 9.249, 20.144], [-0.529, 2.358, 22.127], [-2.409, 6.771, 22.108], [2.514, 5.154, 21.956], [0.608, 9.809, 21.95], [-2.286, 4.011, 23.814], [1.939, 2.838, 23.585], [0.139, 7.314, 23.426], [4.877, 5.722, 23.515]]}, "structure_relaxed_in_r2scan": {"lattice_angstrom": [[6.077, 5.808, 0.0], [-6.077, 5.808, 0.0], [1.376, 4.107, 41.67]], "species": ["Sb", "Sb", "Sb", "Sb", "Sb", "Sb", "Sb", "Sb", "Sb", "O", "O", "O", "O", "O", "O", "O", "O", "Ga", "Ga", "Ga", "Ga", "Ga", "Ga", "O", "O", "O", "O", "O", "O", "O", "O", "Ga", "Ga", "Ga", "Ga", "Ga", "Ga", "Ga", "Ga", "O", "O", "O", "O", "O", "O", "O", "O", "O", "O", "O", "O", "O", "O", "O", "O", "Ga", "Ga", "Ga", "Ga", "Ga", "Ga", "Ga", "Ga", "O", "O", "O", "O", "O", "O", "O", "O", "Ga", "Ga", "Ga", "Ga", "Ga", "Ga", "Ga", "Ga", "O", "O", "O", "O", "O", "O", "O", "O", "O", "O", "O", "O", "O", "O", "O", "O", "Ga", "Ga", "Ga", "Ga", "Ga", "Ga", "Ga", "Ga", "O", "O", "O", "O", "O", "O", "O", "O", "Ga", "Ga", "Ga", "Ga", "Ga", "Ga", "Ga", "Ga", "O", "O", "O", "O", "O", "O", "O", "O", "O", "O", "O", "O", "O", "O", "O", "O", "Ga", "Ga", "Ga", "Ga", "Ga", "Ga", "Ga", "Ga", "O", "O", "O", "O", "O", "O", "O", "O", "Ga", "Ga", "Ga", "Ga", "Ga", "Ga", "Ga", "O", "O", "O", "O", "O", "O", "O", "O", "Sb", "Sb", "Sb", "Sb", "Sb", "Sb", "Sb", "Sb", "Sb", "Sb", "Sb", "Sb", "Sb", "Sb", "Sb", "Sb", "Sb", "Sb", "Sb", "Sb", "Sb", "Sb", "Sb", "Sb", "Sb", "Sb"], "cartesian_positions_angstrom": [[-2.57, 4.594, -15.878], [1.551, 3.519, -15.902], [4.414, 6.365, -15.766], [-0.023, 7.83, -15.79], [4.011, 3.805, -14.358], [2.562, 8.157, -14.356], [-0.219, 5.277, -14.346], [0.001, 2.916, -11.383], [0.001, 8.727, -11.321], [-1.623, 1.597, -10.959], [1.628, 1.604, -10.96], [1.624, 4.228, -10.935], [-1.635, 7.406, -10.951], [1.629, 7.403, -10.932], [-1.618, 4.224, -10.929], [-4.439, 4.237, -10.92], [4.449, 4.233, -10.883], [-3.034, 2.91, -10.641], [3.035, 2.914, -10.627], [1.543, 5.816, -9.987], [-1.542, 5.821, -9.996], [-4.528, 5.834, -9.991], [4.535, 5.838, -9.975], [-0.002, 5.844, -9.001], [0.002, 8.704, -9.004], [0.008, 0.046, -8.997], [-3.034, 5.855, -8.93], [3.035, 5.854, -8.924], [0.002, 2.899, -8.996], [-3.033, 2.897, -8.783], [3.033, 2.893, -8.773], [1.468, 8.73, -7.86], [-1.462, 8.731, -7.858], [-1.458, 2.925, -7.856], [1.456, 2.923, -7.85], [-0.0, 5.753, -7.032], [0.002, 11.56, -7.031], [-3.037, 5.719, -7.02], [3.039, 5.719, -7.017], [-4.577, 4.527, -6.967], [4.581, 4.528, -6.968], [-1.498, 4.529, -6.961], [1.498, 4.53, -6.96], [1.496, 7.147, -6.87], [-1.494, 7.146, -6.87], [4.58, 7.145, -6.868], [-4.578, 7.143, -6.866], [-3.037, 5.964, -5.048], [0.0, 0.161, -5.026], [0.0, 5.97, -5.026], [3.039, 5.964, -5.048], [-3.038, 8.578, -4.931], [0.0, 2.77, -4.931], [0.0, 8.578, -4.931], [3.038, 8.578, -4.931], [-1.519, 7.369, -4.864], [1.519, 1.561, -4.864], [1.519, 7.369, -4.864], [-1.519, 1.561, -4.864], [-3.038, 4.38, -4.054], [0.0, 10.188, -4.054], [0.0, 4.38, -4.054], [3.038, 4.38, -4.054], [-1.519, 4.423, -3.02], [-4.557, 4.423, -3.02], [1.519, 4.423, -3.02], [4.557, 4.423, -3.02], [-1.519, 7.234, -2.931], [-4.557, 7.234, -2.931], [1.519, 7.234, -2.931], [4.557, 7.234, -2.931], [0.0, 7.276, -1.897], [-3.038, 7.276, -1.897], [3.038, 7.276, -1.897], [0.0, 1.469, -1.897], [-1.519, 4.288, -1.087], [1.519, 10.096, -1.087], [1.519, 4.288, -1.087], [-1.519, 10.096, -1.087], [0.0, 3.079, -1.02], [-3.038, 3.079, -1.02], [3.038, 3.079, -1.02], [0.0, 8.886, -1.02], [0.0, 5.69, -0.913], [-3.038, 5.69, -0.913], [3.038, 5.69, -0.913], [0.0, 11.498, -0.913], [-1.519, 4.504, 0.913], [-4.557, 4.504, 0.913], [1.519, 4.504, 0.913], [4.557, 4.504, 0.913], [-1.519, 7.116, 1.02], [-4.557, 7.116, 1.02], [1.519, 7.116, 1.02], [4.557, 7.116, 1.02], [0.0, 5.907, 1.087], [-3.038, 5.907, 1.087], [3.038, 5.907, 1.087], [0.0, 0.099, 1.087], [-1.519, 2.918, 1.897], [1.519, 8.726, 1.897], [1.519, 2.918, 1.897], [-1.519, 8.726, 1.897], [0.0, 2.961, 2.931], [-3.038, 2.961, 2.931], [3.038, 2.961, 2.931], [0.0, 8.769, 2.931], [0.0, 5.772, 3.02], [-3.038, 5.772, 3.02], [3.038, 5.772, 3.02], [0.0, 11.58, 3.02], [1.519, 5.814, 4.054], [-1.519, 5.814, 4.054], [4.557, 5.814, 4.054], [-4.557, 5.814, 4.054], [0.0, 2.826, 4.864], [3.038, 8.634, 4.864], [-3.038, 8.634, 4.864], [0.0, 8.634, 4.864], [1.519, 1.616, 4.931], [-1.519, 1.616, 4.931], [-1.519, 7.424, 4.931], [1.519, 7.424, 4.931], [1.518, 4.227, 5.045], [-1.518, 4.218, 5.028], [-1.518, 10.038, 5.036], [1.521, 10.035, 5.045], [-0.007, 8.868, 6.85], [3.045, 3.059, 6.849], [-3.012, 3.024, 6.883], [-0.022, 3.022, 6.885], [-3.029, 5.628, 6.926], [-0.006, 5.626, 6.926], [3.061, 5.667, 6.985], [-0.02, 11.475, 6.989], [-4.564, 4.454, 7.032], [1.529, 4.453, 7.034], [-1.518, 4.412, 7.04], [4.558, 4.452, 7.05], [-0.01, 7.249, 7.752], [-3.03, 7.25, 7.755], [3.09, 7.261, 7.895], [-0.043, 1.453, 7.901], [1.495, 7.281, 8.785], [-1.519, 7.283, 8.795], [-4.529, 7.282, 8.797], [1.519, 10.135, 8.95], [1.528, 4.323, 8.953], [-1.515, 4.315, 8.998], [-1.522, 10.155, 9.015], [4.56, 7.273, 9.049], [0.021, 10.131, 10.023], [0.025, 4.364, 10.011], [-3.055, 4.374, 10.012], [3.019, 4.317, 10.039], [1.443, 7.263, 10.658], [-4.471, 7.254, 10.676], [-1.523, 7.26, 10.713], [-0.017, 5.987, 10.904], [-3.01, 5.986, 10.917], [-5.911, 5.934, 10.935], [-0.022, 8.52, 10.94], [2.871, 5.935, 10.942], [-3.012, 8.516, 10.96], [2.886, 8.578, 10.935], [0.163, 2.768, 10.953], [4.559, 7.254, 11.28], [-1.058, 6.796, 13.776], [0.502, 4.435, 14.242], [1.471, 8.105, 14.258], [1.192, 0.912, 14.665], [4.018, 4.284, 14.629], [-2.533, 7.607, 16.113], [-0.662, 2.587, 16.125], [0.427, 10.143, 16.132], [2.1, 5.924, 16.106], [4.771, 5.89, 18.558], [-2.962, 4.674, 18.357], [1.236, 3.3, 18.18], [0.325, 7.476, 18.533], [2.807, 7.972, 19.904], [-4.872, 6.619, 19.749], [-0.495, 5.05, 19.849], [-1.596, 9.252, 20.182], [-0.506, 2.35, 22.189], [-2.316, 6.694, 22.221], [2.465, 5.129, 22.017], [0.572, 9.853, 22.005], [-2.245, 4.014, 23.904], [1.979, 2.775, 23.637], [0.159, 7.376, 23.55], [4.818, 5.736, 23.548]]}}, {"contact_face": "(10-11)", "contact_strains_percent": [4.1, -3.9], "area_angstrom2": 70.6, "formula": "Ga62O96Sb35", "electron_barrier_eV": 0.55, "hole_barrier_eV": 3.64, "interface_energy_J_per_m2": 0.77, "rough_electron_barriers_at_the_semiconductors_upper_and_lower_faces_from_the_field_in_its_middle_eV": [0.48, 0.62], "k_mesh": [4, 4, 1], "largest_force_eV_per_angstrom": 0.114, "relaxation_settled": true, "thickest_mixed_layer_angstrom": 0.0, "contact_atoms": 35, "contact_atoms_over_3.6_angstrom_from_the_semiconductors": 29, "structure_from_the_learned_potential": {"lattice_angstrom": [[6.077, 5.808, 0.0], [-6.077, 5.808, 0.0], [0.168, 3.847, 41.32]], "species": ["Sb", "Sb", "Sb", "Sb", "Sb", "Sb", "Sb", "Sb", "Sb", "Sb", "O", "O", "O", "O", "O", "O", "O", "O", "Ga", "Ga", "Ga", "Ga", "Ga", "Ga", "Ga", "O", "O", "O", "O", "O", "O", "O", "O", "Ga", "Ga", "Ga", "Ga", "Ga", "Ga", "Ga", "Ga", "O", "O", "O", "O", "O", "O", "O", "O", "O", "O", "O", "O", "O", "O", "O", "O", "Ga", "Ga", "Ga", "Ga", "Ga", "Ga", "Ga", "Ga", "O", "O", "O", "O", "O", "O", "O", "O", "Ga", "Ga", "Ga", "Ga", "Ga", "Ga", "Ga", "Ga", "O", "O", "O", "O", "O", "O", "O", "O", "O", "O", "O", "O", "O", "O", "O", "O", "Ga", "Ga", "Ga", "Ga", "Ga", "Ga", "Ga", "Ga", "O", "O", "O", "O", "O", "O", "O", "O", "Ga", "Ga", "Ga", "Ga", "Ga", "Ga", "Ga", "Ga", "O", "O", "O", "O", "O", "O", "O", "O", "O", "O", "O", "O", "O", "O", "O", "O", "Ga", "Ga", "Ga", "Ga", "Ga", "Ga", "Ga", "Ga", "O", "O", "O", "O", "O", "O", "O", "O", "Ga", "Ga", "Ga", "Ga", "Ga", "Ga", "Ga", "O", "O", "O", "O", "O", "O", "O", "O", "Sb", "Sb", "Sb", "Sb", "Sb", "Sb", "Sb", "Sb", "Sb", "Sb", "Sb", "Sb", "Sb", "Sb", "Sb", "Sb", "Sb", "Sb", "Sb", "Sb", "Sb", "Sb", "Sb", "Sb", "Sb"], "cartesian_positions_angstrom": [[2.279, 4.783, -16.174], [-1.999, 3.263, -16.168], [-1.008, 7.289, -16.208], [-5.098, 6.423, -16.037], [0.45, 3.11, -14.626], [-2.699, 5.595, -14.614], [2.94, 6.965, -14.333], [-2.132, 9.13, -14.335], [5.447, 5.682, -13.731], [0.006, 8.737, -11.277], [1.703, 7.411, -10.988], [-1.695, 7.409, -10.982], [1.476, 1.681, -10.992], [-1.483, 1.68, -10.98], [-4.363, 4.267, -10.967], [1.476, 4.2, -10.963], [-1.472, 4.196, -10.961], [4.368, 4.276, -10.95], [2.948, 2.932, -10.694], [-2.95, 2.942, -10.674], [0.003, 2.94, -10.676], [-4.531, 5.879, -10.052], [1.541, 5.813, -10.038], [-1.538, 5.813, -10.04], [4.536, 5.882, -10.024], [0.004, 8.719, -9.076], [0.009, 0.042, -9.035], [0.002, 5.877, -9.029], [-3.037, 5.866, -8.977], [3.033, 5.875, -8.967], [3.006, 2.907, -8.816], [-3.006, 2.91, -8.804], [0.001, 2.908, -8.784], [-1.474, 8.736, -7.916], [1.473, 8.738, -7.904], [1.519, 2.942, -7.748], [-1.514, 2.944, -7.742], [0.002, 11.547, -7.055], [0.0, 5.786, -7.051], [-3.046, 5.744, -7.045], [3.046, 5.741, -7.039], [4.58, 4.525, -7.014], [-4.577, 4.525, -7.004], [-1.511, 4.572, -6.937], [1.512, 4.568, -6.937], [-1.494, 7.174, -6.903], [1.493, 7.172, -6.898], [4.564, 7.131, -6.858], [-4.56, 7.132, -6.858], [-3.035, 5.963, -5.058], [-0.0, 0.15, -5.053], [0.0, 5.973, -5.042], [3.037, 5.962, -5.058], [-3.038, 8.578, -4.931], [0.0, 2.77, -4.931], [0.0, 8.578, -4.931], [3.038, 8.578, -4.931], [-1.519, 7.369, -4.864], [1.519, 1.561, -4.864], [1.519, 7.369, -4.864], [-1.519, 1.561, -4.864], [-3.038, 4.38, -4.054], [0.0, 10.188, -4.054], [0.0, 4.38, -4.054], [3.038, 4.38, -4.054], [-1.519, 4.423, -3.02], [-4.557, 4.423, -3.02], [1.519, 4.423, -3.02], [4.557, 4.423, -3.02], [-1.519, 7.234, -2.931], [-4.557, 7.234, -2.931], [1.519, 7.234, -2.931], [4.557, 7.234, -2.931], [0.0, 7.276, -1.897], [-3.038, 7.276, -1.897], [3.038, 7.276, -1.897], [0.0, 1.469, -1.897], [-1.519, 4.288, -1.087], [1.519, 10.096, -1.087], [1.519, 4.288, -1.087], [-1.519, 10.096, -1.087], [0.0, 3.079, -1.02], [-3.038, 3.079, -1.02], [3.038, 3.079, -1.02], [0.0, 8.886, -1.02], [0.0, 5.69, -0.913], [-3.038, 5.69, -0.913], [3.038, 5.69, -0.913], [0.0, 11.498, -0.913], [-1.519, 4.504, 0.913], [-4.557, 4.504, 0.913], [1.519, 4.504, 0.913], [4.557, 4.504, 0.913], [-1.519, 7.116, 1.02], [-4.557, 7.116, 1.02], [1.519, 7.116, 1.02], [4.557, 7.116, 1.02], [0.0, 5.907, 1.087], [-3.038, 5.907, 1.087], [3.038, 5.907, 1.087], [0.0, 0.099, 1.087], [-1.519, 2.918, 1.897], [1.519, 8.726, 1.897], [1.519, 2.918, 1.897], [-1.519, 8.726, 1.897], [0.0, 2.961, 2.931], [-3.038, 2.961, 2.931], [3.038, 2.961, 2.931], [0.0, 8.769, 2.931], [0.0, 5.772, 3.02], [-3.038, 5.772, 3.02], [3.038, 5.772, 3.02], [0.0, 11.58, 3.02], [1.519, 5.814, 4.054], [-1.519, 5.814, 4.054], [4.557, 5.814, 4.054], [-4.557, 5.814, 4.054], [0.0, 2.826, 4.864], [3.038, 8.634, 4.864], [-3.038, 8.634, 4.864], [0.0, 8.634, 4.864], [1.519, 1.616, 4.931], [-1.519, 1.616, 4.931], [-1.519, 7.424, 4.931], [1.519, 7.424, 4.931], [1.522, 4.234, 5.07], [-1.52, 4.238, 5.065], [-1.519, 10.033, 5.057], [1.517, 10.041, 5.068], [-0.001, 3.066, 6.871], [-3.042, 3.057, 6.88], [-0.021, 8.829, 6.916], [3.065, 3.028, 6.911], [3.039, 5.624, 6.974], [-0.006, 11.426, 6.96], [-0.014, 5.664, 7.035], [-3.022, 5.655, 7.028], [1.513, 4.448, 7.047], [-4.556, 4.44, 7.044], [4.555, 4.413, 7.049], [-1.518, 4.452, 7.046], [3.029, 7.254, 7.774], [-0.004, 1.445, 7.744], [-0.022, 7.268, 7.912], [-2.994, 7.264, 7.888], [4.561, 7.282, 8.794], [1.547, 7.283, 8.868], [1.494, 1.484, 8.807], [1.524, 4.328, 9.01], [1.499, 10.121, 9.002], [-1.52, 10.118, 9.044], [-1.517, 4.348, 9.029], [-1.516, 7.288, 9.067], [3.028, 4.387, 10.056], [-3.056, 4.311, 10.02], [0.005, 10.191, 10.062], [0.011, 4.319, 10.043], [1.614, 7.265, 10.754], [4.561, 7.262, 10.674], [1.431, 1.456, 10.668], [3.09, 5.995, 10.99], [0.124, 5.941, 10.983], [-0.025, 0.195, 10.978], [-3.181, 5.948, 10.93], [0.112, 8.573, 11.025], [3.088, 8.529, 10.982], [-3.172, 8.57, 11.01], [-0.035, 2.706, 10.971], [-1.525, 7.25, 11.209], [-2.243, 6.356, 14.035], [0.635, 3.312, 14.117], [-1.137, 10.512, 13.982], [1.978, 7.567, 14.014], [0.194, 5.797, 15.499], [-2.928, 8.739, 15.505], [-4.858, 4.089, 15.522], [-1.565, 1.374, 15.436], [2.864, 5.572, 17.762], [-1.882, 4.043, 17.722], [-0.095, 8.512, 17.767], [-4.937, 6.916, 17.728], [0.628, 3.586, 19.112], [2.371, 8.015, 19.208], [-2.548, 6.35, 19.33], [-0.729, 10.935, 19.21], [0.327, 6.204, 21.41], [-3.988, 4.976, 21.546], [-2.764, 9.242, 21.496], [-0.95, 1.993, 21.494], [-1.478, 4.443, 22.935], [-0.311, 8.592, 22.809], [-4.582, 7.398, 23.028], [3.104, 5.934, 22.994]]}, "structure_relaxed_in_r2scan": {"lattice_angstrom": [[6.077, 5.808, 0.0], [-6.077, 5.808, 0.0], [0.406, 3.871, 41.684]], "species": ["Sb", "Sb", "Sb", "Sb", "Sb", "Sb", "Sb", "Sb", "Sb", "Sb", "O", "O", "O", "O", "O", "O", "O", "O", "Ga", "Ga", "Ga", "Ga", "Ga", "Ga", "Ga", "O", "O", "O", "O", "O", "O", "O", "O", "Ga", "Ga", "Ga", "Ga", "Ga", "Ga", "Ga", "Ga", "O", "O", "O", "O", "O", "O", "O", "O", "O", "O", "O", "O", "O", "O", "O", "O", "Ga", "Ga", "Ga", "Ga", "Ga", "Ga", "Ga", "Ga", "O", "O", "O", "O", "O", "O", "O", "O", "Ga", "Ga", "Ga", "Ga", "Ga", "Ga", "Ga", "Ga", "O", "O", "O", "O", "O", "O", "O", "O", "O", "O", "O", "O", "O", "O", "O", "O", "Ga", "Ga", "Ga", "Ga", "Ga", "Ga", "Ga", "Ga", "O", "O", "O", "O", "O", "O", "O", "O", "Ga", "Ga", "Ga", "Ga", "Ga", "Ga", "Ga", "Ga", "O", "O", "O", "O", "O", "O", "O", "O", "O", "O", "O", "O", "O", "O", "O", "O", "Ga", "Ga", "Ga", "Ga", "Ga", "Ga", "Ga", "Ga", "O", "O", "O", "O", "O", "O", "O", "O", "Ga", "Ga", "Ga", "Ga", "Ga", "Ga", "Ga", "O", "O", "O", "O", "O", "O", "O", "O", "Sb", "Sb", "Sb", "Sb", "Sb", "Sb", "Sb", "Sb", "Sb", "Sb", "Sb", "Sb", "Sb", "Sb", "Sb", "Sb", "Sb", "Sb", "Sb", "Sb", "Sb", "Sb", "Sb", "Sb", "Sb"], "cartesian_positions_angstrom": [[2.228, 4.902, -16.184], [-2.046, 3.28, -16.168], [-0.993, 7.265, -16.241], [-5.101, 6.534, -16.038], [0.405, 3.216, -14.644], [-2.728, 5.64, -14.63], [2.948, 7.035, -14.327], [-2.141, 9.164, -14.443], [5.446, 5.681, -13.775], [0.009, 8.736, -11.264], [1.693, 7.42, -10.939], [-1.683, 7.418, -10.952], [1.481, 1.676, -10.96], [-1.481, 1.678, -10.941], [-4.372, 4.248, -10.932], [1.483, 4.197, -10.932], [-1.472, 4.192, -10.933], [4.382, 4.253, -10.911], [2.95, 2.927, -10.69], [-2.942, 2.936, -10.663], [0.007, 2.935, -10.675], [-4.532, 5.872, -10.045], [1.542, 5.811, -10.026], [-1.536, 5.813, -10.035], [4.541, 5.873, -10.02], [0.005, 8.721, -9.048], [0.01, 0.038, -9.015], [0.001, 5.872, -9.008], [-3.035, 5.86, -8.962], [3.038, 5.867, -8.951], [3.007, 2.906, -8.802], [-3.003, 2.912, -8.785], [0.003, 2.911, -8.771], [-1.476, 8.738, -7.91], [1.478, 8.74, -7.899], [1.52, 2.944, -7.745], [-1.51, 2.946, -7.737], [0.004, 11.545, -7.052], [0.002, 5.784, -7.046], [-3.043, 5.743, -7.04], [3.048, 5.74, -7.034], [4.58, 4.524, -6.994], [-4.574, 4.526, -6.986], [-1.509, 4.57, -6.917], [1.514, 4.567, -6.92], [-1.495, 7.172, -6.888], [1.496, 7.17, -6.884], [4.565, 7.13, -6.846], [-4.559, 7.131, -6.847], [-3.036, 5.968, -5.042], [0.001, 0.156, -5.036], [0.001, 5.978, -5.027], [3.038, 5.968, -5.042], [-3.038, 8.578, -4.931], [0.0, 2.77, -4.931], [0.0, 8.578, -4.931], [3.038, 8.578, -4.931], [-1.519, 7.369, -4.864], [1.519, 1.561, -4.864], [1.519, 7.369, -4.864], [-1.519, 1.561, -4.864], [-3.038, 4.38, -4.054], [0.0, 10.188, -4.054], [0.0, 4.38, -4.054], [3.038, 4.38, -4.054], [-1.519, 4.423, -3.02], [-4.557, 4.423, -3.02], [1.519, 4.423, -3.02], [4.557, 4.423, -3.02], [-1.519, 7.234, -2.931], [-4.557, 7.234, -2.931], [1.519, 7.234, -2.931], [4.557, 7.234, -2.931], [0.0, 7.276, -1.897], [-3.038, 7.276, -1.897], [3.038, 7.276, -1.897], [0.0, 1.469, -1.897], [-1.519, 4.288, -1.087], [1.519, 10.096, -1.087], [1.519, 4.288, -1.087], [-1.519, 10.096, -1.087], [0.0, 3.079, -1.02], [-3.038, 3.079, -1.02], [3.038, 3.079, -1.02], [0.0, 8.886, -1.02], [0.0, 5.69, -0.913], [-3.038, 5.69, -0.913], [3.038, 5.69, -0.913], [0.0, 11.498, -0.913], [-1.519, 4.504, 0.913], [-4.557, 4.504, 0.913], [1.519, 4.504, 0.913], [4.557, 4.504, 0.913], [-1.519, 7.116, 1.02], [-4.557, 7.116, 1.02], [1.519, 7.116, 1.02], [4.557, 7.116, 1.02], [0.0, 5.907, 1.087], [-3.038, 5.907, 1.087], [3.038, 5.907, 1.087], [0.0, 0.099, 1.087], [-1.519, 2.918, 1.897], [1.519, 8.726, 1.897], [1.519, 2.918, 1.897], [-1.519, 8.726, 1.897], [0.0, 2.961, 2.931], [-3.038, 2.961, 2.931], [3.038, 2.961, 2.931], [0.0, 8.769, 2.931], [0.0, 5.772, 3.02], [-3.038, 5.772, 3.02], [3.038, 5.772, 3.02], [0.0, 11.58, 3.02], [1.519, 5.814, 4.054], [-1.519, 5.814, 4.054], [4.557, 5.814, 4.054], [-4.557, 5.814, 4.054], [0.0, 2.826, 4.864], [3.038, 8.634, 4.864], [-3.038, 8.634, 4.864], [0.0, 8.634, 4.864], [1.519, 1.616, 4.931], [-1.519, 1.616, 4.931], [-1.519, 7.424, 4.931], [1.519, 7.424, 4.931], [1.521, 4.227, 5.041], [-1.519, 4.231, 5.036], [-1.519, 10.026, 5.029], [1.518, 10.033, 5.039], [-0.004, 3.07, 6.843], [-3.04, 3.061, 6.849], [-0.019, 8.833, 6.887], [3.063, 3.031, 6.88], [3.042, 5.629, 6.921], [-0.008, 11.43, 6.91], [-0.012, 5.676, 6.99], [-3.021, 5.666, 6.975], [1.514, 4.455, 7.032], [-4.552, 4.448, 7.028], [4.556, 4.413, 7.045], [-1.516, 4.462, 7.038], [3.024, 7.25, 7.751], [-0.006, 1.442, 7.72], [-0.026, 7.268, 7.907], [-2.992, 7.263, 7.875], [4.558, 7.279, 8.749], [1.551, 7.286, 8.834], [1.491, 1.484, 8.765], [1.529, 4.338, 8.958], [1.51, 10.139, 8.952], [-1.52, 10.128, 9.014], [-1.517, 4.361, 8.992], [-1.52, 7.293, 9.025], [3.021, 4.385, 10.038], [-3.057, 4.321, 10.004], [0.018, 10.191, 10.035], [0.019, 4.336, 10.012], [1.617, 7.273, 10.741], [4.56, 7.267, 10.64], [1.425, 1.464, 10.638], [3.092, 6.004, 10.935], [0.148, 5.94, 10.942], [-0.03, 0.205, 10.918], [-3.205, 5.952, 10.882], [0.167, 8.593, 10.972], [3.101, 8.535, 10.939], [-3.22, 8.584, 10.965], [-0.045, 2.712, 10.897], [-1.528, 7.261, 11.221], [-2.528, 6.123, 14.148], [0.476, 3.213, 14.09], [-1.256, 10.367, 14.038], [1.804, 7.428, 14.074], [-0.083, 5.599, 15.57], [-3.168, 8.544, 15.544], [-4.9, 4.034, 15.51], [-1.786, 1.173, 15.496], [2.843, 5.534, 17.888], [-1.848, 4.003, 17.965], [-0.137, 8.502, 17.87], [-4.908, 6.927, 17.894], [0.63, 3.542, 19.363], [2.247, 7.918, 19.379], [-2.51, 6.374, 19.433], [-0.772, 10.888, 19.342], [0.573, 6.195, 21.748], [-3.948, 5.022, 21.692], [-2.562, 9.318, 21.784], [-0.817, 2.041, 21.719], [-1.456, 4.497, 23.082], [-0.1, 8.61, 23.071], [-4.459, 7.434, 23.22], [3.341, 5.977, 23.331]]}}], "notes_on_the_results": {"known_limit": "This design's search didn't favour stoichiometric faces.", "notes": ["in cell 2 one or more of the contact's atoms have at least four O neighbours, as in their oxide, which the mixed layer's thickness can miss; the barrier is that of this reacted interface", "the chemical potentials given are in the middle of the range that the two crystals allow; the search could add or remove atoms at those, as if from a reservoir, and the interface energy includes what that gained; had the two crystals been their only source, with pure elements left over, the same cells would give about 1.5 J/m², or less if those elements reacted in turn", "the valence edge is the highest level on the k-mesh, without spin–orbit coupling, so the gap and the hole barrier may be a little over this method's converged values"]}, "run_times": ["structure search with the learned potential PET-MAD, 2 runs (192 to 193 atoms): 1,150 to 1,161 s each on 16 vCPUs (AMD EPYC).", "r²SCAN relaxation, 2 runs (192 to 193 atoms): 253 to 395 s each on 16 vCPUs (AMD EPYC).", "r²SCAN single point (192 atoms): 2,286 s on 16 vCPUs (AMD EPYC).", "r²SCAN single point (193 atoms): 276 s on 16 vCPUs (AMD EPYC)."]}